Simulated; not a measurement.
{"formula": "CsPtIO6", "space_group": "P312", "property": "relaxed structure and formation energy", "method": {"name": "r²SCAN", "program": "dft", "known_error": "On oxides and halides in our tests, it missed measured formation enthalpies by 0.07 eV per atom and volumes by 1% on average. Its competing phases and elements may have used any of our builds. Put on one zero, their energies agreed within 0.13 meV per atom in nine of ten, but about one magnetic run in fifty ended in another state."}, "notes": ["A learned potential took the relaxation's first steps, and DFT finished it. No distortion of lower symmetry was looked for, except any that an order of spins or orbitals brings, so the crystal may be unstable against one.", "The values with spin–orbit coupling rest on a further run, with no atom moved. All the others leave it out.", "The hull is built from a list of measured and predicted phases of these elements, in the same method. Most of those were relaxed by a learned potential and then loosely by DFT, which in a few left the potential's cell as it was.", "In our tests the cohesive energies of 22 transition metals missed by 0.4 eV per atom on average, and a compound carries its elements' errors in proportion.", "The formation energy is relative to bcc Cs, fcc Pt, solid I₂ and O₂ molecules.", "Our list of phases has no other structure of this formula, so none was compared.", "In our tests on compounds of Rh, Ir, Pd, Pt or Au with oxygen or a halogen, the gap in r²SCAN was typically 30 to 50% narrower than HSE06's, which may itself be too wide.", "With spin–orbit coupling a gap in r²SCAN is usually too narrow, so it needn't be nearer the real one than the gap without."], "values": {"formation_energy_eV_per_atom": -0.776, "energy_above_hull_meV_per_atom": 3, "cohesive_energy_eV_per_atom": 3.52, "band_gap_eV": 2.52, "gap_is_direct": false, "least_direct_gap_eV": 2.55, "density_g_per_cm3": 5.71, "volume_Å3_per_atom": 17.8, "magnetic_order": "none", "formation_energy_with_spin_orbit_eV_per_atom": -0.777, "band_gap_with_spin_orbit_eV": 2.34, "least_direct_gap_with_spin_orbit_eV": 2.34, "dimensions_of_bonding": 3, "is_polar": false, "nearest_neighbours_Å": {"I–O": 1.91, "Pt–O": 2.01, "Cs–O": 3.04}, "neighbours": {"Cs": "6 O at 3.04 Å", "Pt": "6 O at 2.01 Å [PtO₆ octahedron, angles 78 to 94°]", "I": "6 O at 1.91 Å [IO₆ octahedron, angles 83 to 94°]", "O": "1 I at 1.91 Å, 1 Pt at 2.01 Å (I–O–Pt 100°) and 1 Cs at 3.04 Å"}, "lowest_mixture_of_other_formulas": [{"formula": "CsIO3", "space_group": "Pmn2_1", "share_of_atoms": 0.556, "formation_energy_eV_per_atom": -1.02, "structure_is_from": "the Materials Project"}, {"formula": "PtO2", "space_group": "Pnnm", "share_of_atoms": 0.333, "formation_energy_eV_per_atom": -0.625, "structure_is_from": "the Materials Project"}, {"formula": "O2", "space_group": "C2/m", "share_of_atoms": 0.111, "formation_energy_eV_per_atom": -0.028, "structure_is_from": "the Materials Project"}], "energy_above_that_mixture_meV_per_atom": 3}, "structure": {"cell": {"a": 5.193, "c": 6.858}, "sites": [["Cs", "1a", 0, 0, 0], ["Pt", "1d", "1/3", "2/3", 0.5], ["I", "1f", "2/3", "1/3", 0.5], ["O", "6l", 0.3764, 0.0146, 0.656]], "relaxed_in": "r²SCAN", "before_relaxation": {"source": "a calculated one from the Open Quantum Materials Database", "space_group": "P312", "cell": {"a": 5.227, "c": 6.68}, "sites": [["Cs", "1a", 0, 0, 0], ["Pt", "1d", "1/3", "2/3", 0.5], ["I", "1f", "2/3", "1/3", 0.5], ["O", "6l", 0.3748, 0.0135, 0.6624]]}}, "notes_on_the_results": {"notes": ["Through its 6 O, Pt shares edges with 3 I. Through its 6 O, I shares edges with 3 Pt. That count leaves out Cs.", "The relaxed crystal is itself among the listed phases, one from OQMD.", "No moments survive from a start with parallel spins.", "The band gap is indirect, from M to a point near k = (0.33, 0.33, 0.11). The least direct gap lies at a point near k = (0.33, 0.33, 0.11). Here k is in the reciprocal axes of the conventional cell."]}, "run_times": {"relaxation_and_ground_state": ["The learned potential PET-MAD, first guess at the structure, which DFT may not use (9 atoms): 14 s on 4 vCPUs (AMD EPYC).", "r²SCAN single point, 3 runs (9 atoms): from 10 s (48 k-points) to 13 s (294 k-points) on 4 vCPUs (Intel Xeon), summing to 35 s.", "r²SCAN relaxation (9 atoms, 81 k-points, 5 steps): 13 s on 4 vCPUs (Intel Xeon).", "r²SCAN single point with band energies, 3 runs (9 atoms, 81 k-points): from 11 s (bands at 31 k-points) to 22 s (bands at 42 k-points) on 4 vCPUs (Intel Xeon), summing to 52 s.", "r²SCAN+SOC single point with band energies (9 atoms, 48 k-points, bands at 11 k-points): 10 s on 4 vCPUs (Intel Xeon).", "r²SCAN+SOC single point with band energies (9 atoms, 48 k-points, with a search for the band edges over many further k-points): 5 s on 16 vCPUs (AMD EPYC).", "Together these used 9.6 vCPU-minutes."]}}